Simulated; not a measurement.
{"formula": "La2YRhO6", "space_group": "P2_1/c", "property": "point defect", "of": {"defect": "interstitial H"}, "method": {"name": "HSE06 supercell at one k-point, with the atoms held where r²SCAN left them after a search in PBEsol, and corrected for its size", "program": "VASP 6.6.1, with our DFT code for the band gap and the permittivities, and pydefect 0.10.1 for the correction", "known_error": "Hydrogen's levels were 0.09 eV from measured ones on average in eight semiconductors, though in wide gaps it came out deep where a shallow state is also seen."}, "notes": ["Charges from +1 to −1 were calculated, in a supercell of 80 atoms whose images lie 11.4 Å apart. There, at one mean-value k-point, away from Γ, VASP relaxed twelve defect structures with PBEsol, and then, with r²SCAN, the best at each charge that the defect held. A relaxation stops, often at its first step in the second functional, once it is predicted to gain under 4 meV more in the first or 8 meV in the second, and that gain is counted. One that runs out of steps may have up to 50 meV left. The size correction (after Kumagai and Oba) uses a static permittivity of 21 to 23 by axis.", "Only its likeliest places were calculated, so a lower one may have been missed. Only the nearest neighbours are listed, so longer bonds may be left out.", "The remaining notes are on the crystal's structure and ground state.", "In our tests on compounds of Rh, Ir, Pd, Pt or Au with oxygen or a halogen, the gap in r²SCAN was typically 30 to 50% narrower than HSE06's, which may itself be too wide."], "caution": "Some of these results are doubtful; see the notes after them.", "structure": {"cell": {"a": 5.712, "b": 5.904, "c": 9.88, "beta": 124.25}, "sites": [["La", "4e", 0.2673, 0.0536, 0.7509], ["Y", "2a", 0, 0, 0], ["Rh", "2d", 0.5, 0, 0.5], ["O", "4e", 0.1536, 0.0382, 0.2612], ["O", "4e", 0.2649, 0.6949, 0.0554], ["O", "4e", 0.3678, 0.2098, 0.0563]], "relaxed_in": "r²SCAN", "starting_structure": "a calculated one from the Alexandria database"}, "values": {"host_band_gap_eV": 3.63, "stable_charges": [1, 0, -1], "transition_levels": [{"charges": "+1/0", "above_valence_band_eV": 2.21, "below_conduction_band_eV": 1.42}, {"charges": "0/-1", "above_valence_band_eV": 2.39, "below_conduction_band_eV": 1.24}]}, "ground_state": {"method": "r²SCAN", "program": "our DFT code", "energy_above_hull_meV_per_atom": 32, "magnetic_order": "none"}, "notes_on_the_results": {"notes": ["VASP then ran HSE06 on three of the defect's structures and on the perfect cell, with the atoms held. Those are the states that were stable in r²SCAN or might become so, and the hybrid hasn't tested any other charge. The valence-band top is the perfect cell's highest level, moved by r²SCAN's step from its k-point to the true top, and the gap of 3.6 eV is HSE06's by our DFT code.", "As the Fermi level rises through the gap, the defect's charge goes from +1 to 0, then −1. (+1/0) lies 2.21 eV above the valence-band top and 1.42 eV below the conduction-band bottom. (0/−1) lies 2.39 eV above the valence-band top and 1.24 eV below the conduction-band bottom.", "Counting from the valence-band top, the study from r²SCAN's energies, in the same gap, has (+1/−1) at 2.27 eV.", "At a charge of +1, it has 1 O at 0.98 Å. At a charge of 0, with one unpaired electron and 79% of the atoms' spin on one Rh, it has 1 O at 1.01 Å. At a charge of −1, it has 1 O at 1.48 Å and 1 Rh at 1.49 Å, and one O atom has moved 0.8 Å away from it.", "The charge 0 is stable by only 0.09 eV, which is within this method's error, so it may not be stable at all. In such a compound of Rh, HSE06's gap may be too wide as well as too narrow, and the levels' depths err with it."]}, "run_times": {"this_property": ["Our DFT code, r²SCAN single point (20 atoms, 36 k-points): 19 s on 4 vCPUs (Intel Xeon).", "Our DFT code, HSE06 single point with band energies (20 atoms, 36 k-points, bands at 6 k-points): 3.5 min on 16 vCPUs (Intel Xeon).", "Our DFT code, r²SCAN single point with band energies (20 atoms, 80 k-points, bands at 4 k-points): 24 s on 4 vCPUs (Intel Xeon).", "Our DFT code, r²SCAN DFPT Γ-point phonons, permittivity and Born charges with their ground state (20 atoms, 60 k-points, further k-points of its own for the field's response): 96 s on 16 vCPUs (Intel Xeon).", "pydefect, finite-size charge corrections, 14 runs: 1 to 3 s each on 4 vCPUs, summing to 29 s.", "Its runs, timed or not, include those on the perfect crystal, and the semilocal search for the defect's structures."]}}